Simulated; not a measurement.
{"formula": "ZnPdF4", "space_group": "I-4", "property": "relaxed structure and formation energy", "method": {"name": "r²SCAN", "program": "dft", "known_error": "On oxides and halides in our tests, it missed measured formation enthalpies by 0.07 eV per atom and volumes by 1% on average. Its competing phases and elements may have used any of our builds. Put on one zero, their energies agreed within 0.13 meV per atom in nine of ten, but about one magnetic run in fifty ended in another state."}, "notes": ["A learned potential took the relaxation's first steps, and DFT finished it. No distortion of lower symmetry was looked for, except any that an order of spins or orbitals brings, so the crystal may be unstable against one.", "The hull is built from a list of measured and predicted phases of these elements, in the same method. Most of those were relaxed by a learned potential and then loosely by DFT, which in a few left the potential's cell as it was.", "In our tests the cohesive energies of 22 transition metals missed by 0.4 eV per atom on average, and a compound carries its elements' errors in proportion.", "The formation energy is relative to hcp Zn, fcc Pd (ferromagnetic in r²SCAN, unlike the real metal; the moments lower that metal by about 10 meV per Pd atom) and F₂ molecules.", "Our list of phases has no other structure of this formula, so none was compared."], "caution": "Some of these results are doubtful; see the notes after them.", "structure": {"cell": {"a": 6.971, "c": 3.291}, "sites": [["Zn", "2a", 0, 0, 0], ["Pd", "2c", 0, 0.5, 0.25], ["F", "8g", 0.0757, 0.2269, 0.2836]], "relaxed_in": "r²SCAN", "before_relaxation": {"source": "a calculated one from the Alexandria database", "space_group": "I-4", "cell": {"a": 6.333, "c": 4.916}, "sites": [["Zn", "2a", 0, 0, 0], ["Pd", "2c", 0, 0.5, 0.25], ["F", "8g", 0.1217, 0.2076, 0.2455]]}}, "values": {"formation_energy_eV_per_atom": -1.876, "energy_above_hull_meV_per_atom": 126, "cohesive_energy_eV_per_atom": 3.39, "band_gap_eV": 0.77, "gap_is_direct": false, "least_direct_gap_eV": 1.16, "density_g_per_cm3": 5.15, "volume_Å3_per_atom": 13.33, "magnetic_order": "none", "dimensions_of_bonding": 3, "is_polar": false, "nearest_neighbours_Å": {"Zn–F": 1.91, "Pd–F": 1.98}, "neighbours": {"Zn": "4 F at 1.91 Å [ZnF₄ tetrahedron, angles 104 to 122°]", "Pd": "4 F at 1.98 Å [PdF₄ square]", "F": "1 Zn at 1.91 Å and 1 Pd at 1.98 Å (Zn–F–Pd 134°)"}, "shortest_distances_of_other_pairs_Å": {"Zn–Zn": 3.29, "Pd–Pd": 3.29, "Zn–Pd": 3.58}, "lowest_mixture_of_other_formulas": [{"formula": "PdF2", "space_group": "Pa-3", "share_of_atoms": 0.5, "formation_energy_eV_per_atom": -1.412, "structure_is_from": "the Materials Project"}, {"formula": "ZnF2", "space_group": "P4_2/mnm", "share_of_atoms": 0.5, "formation_energy_eV_per_atom": -2.591, "structure_is_from": "the Materials Project"}], "energy_above_that_mixture_meV_per_atom": 126}, "notes_on_the_results": {"notes": ["In a separate calculation of its elastic constants at 0 K, a strain lowered the structure's energy, so it came out mechanically unstable. These values are for it undistorted.", "The crystal's relaxation moved far from the starting structure.", "Through its 4 F, Zn shares corners with 4 Pd. Through its 4 F, Pd shares corners with 4 Zn.", "The PdF₂ in the mixture lies 2 meV per atom below its usual form, which is in space group P4_2/mnm (COD 2310524).", "No moments survive from a start with parallel spins.", "The band gap is indirect, from the zone-boundary point k = (0.5, 0.5, 0.5) to the zone-boundary point k = (1, 0, 0). The least direct gap lies at a point near k = (0, 0, 0.52). Here k is in the reciprocal axes of the conventional cell.", "In our tests on compounds of Rh, Ir, Pd, Pt or Au with oxygen or a halogen, so narrow a gap in r²SCAN was typically 45 to 65% narrower than HSE06's, which may itself be too wide."]}, "run_times": {"relaxation_and_ground_state": ["The learned potential PET-MAD, first guess at the structure, which DFT may not use (6 atoms): 14 s on 4 vCPUs (AMD EPYC).", "r²SCAN single point, 2 runs (6 atoms): 8 s (96 k-points, spin-polarised) and 10 s (648 k-points) on 4 vCPUs (AMD EPYC).", "r²SCAN relaxation, 2 runs (6 atoms): 10 s (320 k-points, 2 steps) and 16 s (96 k-points, 12 steps) on 4 vCPUs (AMD EPYC).", "r²SCAN single point with band energies, 2 runs (6 atoms, 320 k-points): 6 s (bands at 13 k-points) and 17 s (bands at 215 k-points) on 4 vCPUs (AMD EPYC).", "Together these used 5.4 vCPU-minutes."]}}